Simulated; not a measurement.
{"formula": "NdMnPO", "space_group": "P4/nmm", "property": "surface energy and band edges", "of": {"face": "(1 0 2)", "termination": "MnO, with P at 0.54 Å beneath it as cut"}, "method": {"name": "r²SCAN on a slab, with HSE06 for the band edges that are marked so", "program": "our DFT code", "known_error": "Magnets with a gap are untested, and on ten faces of other crystals ionisation energies were on average 0.8 eV too low in r²SCAN and 0.4 eV off in HSE06, and up to 1.7 and 1.1 too low."}, "notes": ["The slab was started in the crystal's magnetic order, and no other was tried at the face.", "The band edges are the crystal's own, and leave out the face's states in the gap.", "The moments are sizes, for each element's outermost atoms, however deep those lie. Each is within a sphere whose radius is about 0.4 of its atom's shortest bond, so a change in that bond at the face changes the value by that alone.", "The cut breaks 8.4 Nd–P (3.35 Å), 4.2 Mn–P (2.43 Å) and 4.2 Nd–O (2.33 Å) bonds per nm², besides 4.2 Mn–Mn (2.83 Å) contacts, for the two new faces together.", "The slab's atoms weren't shaken in DFT, so any distortion that orders the orbitals at the face may have been missed. In our tests with a U on six faces whose ions have a choice of orbitals, shaking lowered two surface energies, by 12 and 23%.", "The band edges leave out the 4f levels of Nd, which may really lie in the gap and set the ionisation energy or the affinity.", "The slab is bare and stoichiometric. A learned potential (PET-OMat) chose its cut and starting positions, from which r²SCAN relaxed it, with its middle held. A reconstruction may have been missed.", "The remaining notes are on the crystal's structure and ground state.", "Nd is calculated as trivalent, with its 4f electrons held in the core, so their moment and levels are left out. Its PAW file is pslibrary's, regenerated with an added f projector that was set by agreement with VASP.", "r²SCAN can choose the wrong magnetic order, or give one to a crystal that really has none."], "caution": "The crystal's structure or ground state is in some doubt; see the notes after the results.", "structure": {"origin_choice": 2, "cell": {"a": 4.005, "c": 8.728}, "sites": [["Nd", "2c", 0.25, 0.25, 0.3634], ["Mn", "2a", 0.75, 0.25, 0], ["P", "2c", 0.25, 0.25, 0.8416], ["O", "2b", 0.75, 0.25, 0.5]], "relaxed_in": "r²SCAN", "starting_structure": "a calculated one from the Materials Project", "slab": {"atoms": 48, "thickness_A": 17.7, "surface_cell": {"a": 4.01, "b": 11.85, "gamma": 90.0}}}, "values": {"surface_energy_J_per_m2": 0.93, "ionisation_energy_eV": 3.83, "electron_affinity_eV": 2.98, "ionisation_energy_hse06_eV": 4.28, "electron_affinity_hse06_eV": 2.57, "gap_at_face_eV": 0.65, "filled_surface_states_above_valence_top_eV": 0.2, "tensile_surface_stress_averaged_over_directions_N_per_m": 1.4, "outer_atoms_move_out_from_slab_middle_A": {"Mn": -0.14, "O": -0.01}, "moment_within_spheres_of_topmost_atoms_μB": {"Mn": 3.92}, "their_moment_within_spheres_in_the_crystal_μB": {"Mn": 3.67}}, "ground_state": {"method": "r²SCAN", "program": "our DFT code", "energy_above_hull_meV_per_atom": 0, "magnetic_order_without_4f_moments": "antiferromagnetic"}, "notes_on_the_results": {"notes": ["The remaining notes are on the crystal's structure and ground state.", "Without a U, the gap in r²SCAN of a compound with moments on an open d shell can be several times too narrow."]}, "run_times": {"this_property": ["The learned potential PET-OMat, first guess at the structure, which DFT may not use (8 atoms): 9 s on 4 vCPUs (AMD EPYC).", "The learned potential PET-OMat, screening and relaxations of candidate slabs, 3 runs (at most 96 atoms): from 37 s (1 face) to 4.4 min (13 faces) on 16 vCPUs, summing to 5.8 min.", "Our DFT code, r²SCAN relaxation in a fixed cell, 7 runs (spin-polarised, cell with vacuum): from 22 s (24 atoms, 81 k-points, 2 steps) to 67 s (40 atoms, 18 k-points, 4 steps) on 16 vCPUs, summing to 5.6 min.", "Our DFT code, r²SCAN single point, 10 runs (spin-polarised): from 11 s (8 atoms, 1,568 k-points) to 2.3 min (24 atoms, 196 k-points, cell with vacuum) on 16 vCPUs, summing to 8.4 min.", "Our DFT code, r²SCAN single point, 5 runs (spin-polarised): from 32 s (8 atoms, 196 k-points) to 62 s (8 atoms, 252 k-points) on 4 vCPUs (Intel Xeon), summing to 3.7 min.", "Our DFT code, r²SCAN single point with band energies, 2 runs (21 k-points, bands at 21 k-points, spin-polarised, cell with vacuum): 62 s (40 atoms) and 3.1 min (48 atoms) on 16 vCPUs.", "Our DFT code, r²SCAN single point with band energies, 2 runs (8 atoms, bands at 1 k-point, spin-polarised): 10 s (75 k-points) and 16 s (128 k-points) on 4 vCPUs (Intel Xeon).", "Our DFT code, HSE06 single point with band energies, 2 runs (8 atoms, 75 k-points, spin-polarised): 43 s (bands at 1 k-point) and 2.2 min (bands at 4 k-points) on 16 vCPUs.", "Our DFT code, HSE06 single point, 3 runs (spin-polarised, cell with vacuum): from 12 min (16 atoms, 25 k-points) to 24 min (24 atoms, 8 k-points) on 16 vCPUs, summing to 60 min.", "Together these used 23 vCPU-hours.", "These runs were for 4 cuts of its faces together."]}}